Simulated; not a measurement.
{"formula": "NbW6Mo5", "space_group": "Immm", "property": "optical response and colour of a metal", "method": {"name": "r²SCAN", "program": "dft", "known_error": "In our tests on 21 metals, its reflectance near 633 nm missed the measured one by 4 percentage points in the median, but by 19 to 28 in copper, TiN and AuAl₂, and in an earlier test by 38 in VN."}, "notes": ["The spectrum is that of independent particles, without local fields or spin–orbit coupling. The free electrons' damping isn't calculated, but taken as 0.1 eV. The transitions between bands are smeared by 0.1 eV, and their lifetimes, which would smooth peaks and dips, are left out.", "A reflectance is a flat surface's at normal incidence, and the colour is that of its mirror reflection in daylight. They and ε are means over polarisations. The film is free-standing and has that mean ε, and the sunlight is AM1.5G. The sphere is far smaller than the wavelength, and a value for a range is a mean over photon energy.", "The lowest plasmon is taken as the first energy at which ε₁ rises through zero with an ε₂ under 2, or under 5 if that zero is sharp. The strongest peak of energy loss can lie far higher. Over 8 eV ε₁ often grazes zero, so the plasmon can be many eV wide, and another zero could have counted. Its energy hasn't been tested against measurement."], "values": {"unscreened_plasma_energy_of_free_electrons_eV": 6.43, "least_unscreened_plasma_energy_over_polarisations_eV": 6.12, "polarisation_of_plasmon_and_onset": "none, as they are those of the mean ε", "lowest_plasmon_eV": 12.42, "interband_onset_eV": null, "reflectance_percent": {"450 nm": 55, "550 nm": 56, "633 nm": 58, "650 nm": 58}, "permittivity_at_633_nm": {"ε1": 0.13, "ε2": 26}, "interband_ε2": {"0.5 eV": 47, "0.75 eV": 29, "1 eV": 26, "1.25 eV": 25, "1.5 eV": 29, "2 eV": 25, "3 eV": 24, "5 eV": 25}, "colour_CIELAB": {"L*": 80, "a*": 1, "b*": 0, "C*": 1}, "sunlight_absorbed_by_an_opaque_piece_percent": 36, "daylight_through_a_10_nm_film_percent": 17, "width_of_hyperbolic_range_eV": 0.0, "absorption_of_a_small_sphere_in_water_um2_per_um3": {"400 to 700 nm": 10, "700 to 1350 nm": 4.5}, "mean_interband_ε2_from_800_to_2500_nm": 29}, "structure": {"cell": {"a": 4.485, "b": 6.337, "c": 13.453}, "sites": [["Nb", "2a", 0, 0, 0], ["W", "4h", 0, 0.2475, 0.5], ["W", "8l", 0, 0.2512, 0.1678], ["Mo", "2d", 0.5, 0, 0.5], ["Mo", "4i", 0, 0, 0.3333], ["Mo", "4j", 0.5, 0, 0.1676]], "relaxed_in": "r²SCAN", "starting_structure": "a calculated one from the Alexandria database"}, "ground_state": {"method": "r²SCAN", "program": "dft", "energy_above_hull_meV_per_atom": 19, "magnetic_order": "none"}, "notes_on_the_results": {"notes": ["The free electrons' plasma energy is 6.43 eV (6.7 along a, 6.5 along b and 6.1 along c). The mean ε₁ first rises through zero at 1.95 eV, but with an ε₂ of 26 that is too damped to count as a plasmon. The lowest zero that is sharp, or has little loss, is the plasmon at 12.42 eV.", "Up to 8 eV, the mean ε₂ of the transitions between bands has a local peak of 26 at 5.2 eV. It is already over 1 at 0.3 eV, the lowest energy that is looked at, so no onset is given. A clear window, in which it stays under 1 just above the plasmon, is looked for only where the plasmon lies under 5 eV.", "The absorption of a small sphere of it in water has no strong, clear peak between 0.5 and 5 eV, but rises to 21 μm² per μm³ by 5 eV. The sphere's plasmon needs ε₁ near −3.5 and a small ε₂.", "From 2.96 eV to 3.05 eV, ε₁ is negative for one polarisation and positive for another. But to count as hyperbolic it has to be larger in size than ε₂ in both, and no such range is 0.05 eV wide. Within that stretch it comes nearest at 3.00 eV, where ε is 0.29 + 24i along a, −0.32 + 24i along b and −0.14 + 24i along c."]}, "run_times": {"this_property": ["r²SCAN single point with independent-particle optics (12 atoms, 320 k-points, 160-point k-mesh for the optics, 202 bands, k·p interpolation between the k-points): 3.9 min on 4 vCPUs (AMD EPYC)."]}}